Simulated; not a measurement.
{"formula": "SnTe2Se6", "space_group": "C2/m", "property": "band gap under pressure", "method": {"name": "r²SCAN+rVV10, from cells of slightly less and more volume with the shape and atoms relaxed, at 0 K", "program": "dft", "known_error": "In our tests of r²SCAN on nine mostly stiff crystals without moments, the gap's dE/d ln V was on average 1.0 eV from the measured one and its dE/dP 7 meV per GPa, though a soft crystal's error per GPa can be many times that."}, "notes": ["Its molecules, chains or layers are only weakly bound to one another, so the modulus, and any slope per GPa, is rough.", "The slopes leave out spin–orbit coupling, which can change them."], "caution": "The crystal's structure or ground state is in some doubt; see the notes after the results.", "structure": {"cell": {"a": 16.757, "b": 3.902, "c": 7.707, "beta": 102.26}, "sites": [["Sn", "2a", 0, 0, 0], ["Te", "4i", 0.3341, 0, 0.6674], ["Se", "4i", 0.1657, 0, 0.0696], ["Se", "4i", 0.1604, 0, 0.5912], ["Se", "4i", 0.504, 0, 0.7532]], "relaxed_in": "r²SCAN+rVV10", "starting_structure": "a calculated one from the Alexandria database"}, "values": {"gap_slope_with_pressure_meV_per_GPa": -61.8, "gap_slope_with_log_volume_eV": 1.59, "least_direct_gap_slope_with_log_volume_eV": 1.22, "hydrostatic_bulk_modulus_GPa": 25.7}, "ground_state": {"method": "r²SCAN+rVV10", "program": "dft", "energy_above_hull_meV_per_atom": 14, "band_gap_eV": 0.35, "band_gap_with_spin_orbit_eV": 0.34, "magnetic_order": "none"}, "notes_on_the_results": {"notes": ["With 1% less and more volume (steps of 0.01 in ln V), and the shape and atoms relaxed, the pressure changes by +0.27 and −0.24 GPa, which is a bulk modulus of 25.7 GPa. Each 1% of volume changes a by 0.43%, b by 0.14% and c by 0.55%, and the angles too.", "The r²SCAN+rVV10 gap changes by −16 meV when squeezed and by +16 meV when stretched, so dE/d ln V is 1.59 eV and dE/dP is −61.8 meV per GPa.", "The least direct gap changes by −12 meV when squeezed and by +12 meV when stretched, so its dE/d ln V is 1.22 eV and its dE/dP is −47.6 meV per GPa.", "The remaining notes are on the crystal's structure and ground state.", "In r²SCAN+rVV10, a gap as narrow as this crystal's is often half the real one, or less."]}, "run_times": {"this_property": ["r²SCAN+rVV10 relaxation in a fixed cell, 7 runs (9 atoms, 160 k-points): from 7 s (1 step) to 20 s (6 steps) on 16 vCPUs (AMD EPYC), summing to 1.7 min.", "r²SCAN+rVV10 single point with band energies, 3 runs (9 atoms, 96 k-points, bands at 30 k-points): 13 to 15 s each on 4 vCPUs (AMD EPYC), summing to 42 s.", "Together these used 30 vCPU-minutes."]}}